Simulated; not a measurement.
{"formula": "La2Ru2Ga3", "space_group": "P-1", "property": "surface energy and work function", "of": {"face": "(0 1 0)", "termination": "La, with Ga at 1.59 Å beneath it as cut"}, "method": {"name": "r²SCAN on a slab", "program": "dft", "known_error": "In our r²SCAN tests, work functions were 0.2 eV too low on average and up to 0.7 (37 faces of 16 crystals), and five elements' mean surface energies within 21% of measurement; compounds' are untested."}, "notes": ["The surface stress is rough: in our test on one face of a metal, it went from 0.8 to 1.9 N/m with the mesh and the thickness.", "The slab is bare and stoichiometric. A learned potential (PET-OMat) chose its cut and starting positions, from which r²SCAN relaxed it. A reconstruction may have been missed, and no other thickness was tried."], "structure": {"cell": {"a": 4.103, "b": 5.433, "c": 7.297, "alpha": 70.64, "beta": 75.35, "gamma": 70.74}, "sites": [["La", "2i", 0.3825, 0.5262, 0.7592], ["Ru", "2i", 0.3975, 0.0326, 0.2073], ["Ga", "1a", 0, 0, 0], ["Ga", "2i", 0.1333, 0.1508, 0.5591]], "relaxed_in": "r²SCAN", "starting_structure": "a calculated one from the Alexandria database", "slab": {"atoms": 21, "thickness_A": 14.8, "surface_cell": {"a": 4.1, "b": 7.3, "gamma": 104.6}}}, "values": {"surface_energy_J_per_m2": 1.09, "work_function_eV": 1.99, "tensile_surface_stress_averaged_over_directions_N_per_m": 1.7, "outer_atoms_move_out_from_slab_middle_A": {"La": -0.27}}, "ground_state": {"method": "r²SCAN", "program": "dft", "energy_above_hull_meV_per_atom": 50, "magnetic_order": "none"}, "notes_on_the_results": {"notes": ["The cut breaks 27.6 La–Ga (3.37 to 3.46 Å), 13.8 La–Ru (2.81 to 3.47 Å) and 6.9 La–La (3.74 to 3.77 Å) bonds per nm², for the two new faces together."]}, "run_times": {"this_property": ["The learned potential PET-OMat, first guess at the structure, which DFT may not use (7 atoms): 11 s on 4 vCPUs (AMD EPYC).", "The learned potential PET-OMat, screening and relaxations of candidate slabs, 3 runs (at most 112 atoms): from 31 s (1 face) to 3.1 min (15 faces) on 16 vCPUs, summing to 4.7 min.", "r²SCAN relaxation in a fixed cell, 4 runs (cell with vacuum): from 30 s (14 atoms, 63 k-points, 6 steps) to 70 s (28 atoms, 35 k-points, 7 steps) on 16 vCPUs (AMD EPYC), summing to 3.7 min.", "r²SCAN single point, 8 runs: from 24 s (7 atoms, 1,400 k-points) to 61 s (28 atoms, 70 k-points, cell with vacuum) on 16 vCPUs, summing to 5.8 min.", "Together these used 3.8 vCPU-hours.", "These runs were for 4 cuts of its faces together."]}}